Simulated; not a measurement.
{"material": "amorphous Ge₃₆Hf₂₇Ta₂₆Si₁₁ oxide", "family": "optical oxide films and glasses", "design": {"base": "Ge", "second": "Hf", "second_percent": 27, "third": "Ta", "third_percent": 26, "fourth": "Si", "fourth_percent": 11}, "nominal_atomic_percent": {"Ge": 11.5, "Hf": 8.63, "O": 68.05, "Si": 3.51, "Ta": 8.31}, "method": "One cell of this glass, which learned potentials quenched from the melt and DFT then relaxed. One cell's values scatter about the glass's. Springs kept the hot anions from pairing. So fast a quench leaves more disorder than a real glass has, and the composition may really crystallise or unmix. VASP then calculated the cells in r²SCAN+rVV10 at one k-point, without spin. A cell counts as relaxed if no force is over 0.15 eV/Å. A learned potential proposes how the ions follow a strain or a field, and directions in which it slides are pinned. That can leave one cell's modulus a fifth too high. The moduli are Voigt's averages, an upper bound. Neighbours are counted within 1.32 times the cation's usual distance to its three nearest anions, and their means are over the cations. The mean bond length averages each kind of bond's median. The formation energy is from the elements' crystals and molecules, whose runs had their own cutoff and k-meshes, with no correction. The electrons' responses are plain r²SCAN's. The spectrum is of independent electrons on a finer mesh, with the empty bands raised by HSE06's shift. Tauc's line is fitted where α is 30,000 to 200,000 per cm, and no gap is given where it ends well below the cells' lowest transitions. The index is at 633 nm, from ε∞ in a finite field, with that spectrum's dispersion.", "check_against_measurements": {"summary": "Against measurements on dense films and bulk glasses of oxides and oxynitrides, this method's mean error, and its root-mean-square error in a change, were: density 1% low and 5% (45 cases); Young's modulus 18% low and 21% (29 cases); index 1% high and 3% (34 cases); dielectric constant κ 3% low and 37% (76 cases); Tauc gap 13% low and 23% (31 cases, and 1 with no value). Over amorphous materials of all sorts, they were 1% high and 2% for 50 bond lengths, and 1% high and 13% for 53 coordination numbers. No formation energy or thermal conductivity was compared.", "properties": {"density": {"bar": "met", "least_change_taken_as_resolved": "12%"}, "Young's modulus": {"bar": "missed, with an error in a change of 21% (23% among films), against a bar of 11% and 64% for predicting no change", "least_change_taken_as_resolved": "26%"}, "refractive index": {"bar": "missed, with an error in a change of 4.1% among films, against a bar of 3.5% and 19% for predicting no change", "least_change_taken_as_resolved": "7%"}, "dielectric constant κ": {"bar": "missed, with an error in a change of 37% (45% among films), against a bar of 15% and 90% for predicting no change", "least_change_taken_as_resolved": "57%"}, "Tauc gap": {"bar": "missed, with an error in a change of 23%, against a bar of 9% and 39% for predicting no change", "least_change_taken_as_resolved": "26%"}, "mean bond length": {"bar": "missed, with an error in a change of 2.7% among films, against a bar of 2% and 22% for predicting no change", "least_change_taken_as_resolved": "4%"}, "mean coordination number": {"bar": "missed, with an error in a change of 13% (15% among films), against a bar of 10% and 69% for predicting no change", "least_change_taken_as_resolved": "17%"}}}, "atoms_in_the_cell": {"Ge": 11, "Hf": 9, "O": 68, "Si": 4, "Ta": 8}, "density_g_per_cm3": 5.841, "youngs_modulus_gpa": 69.736, "mean_coordination": 4.781, "mean_bond_length_angstrom": 1.877, "formation_energy_ev_per_atom": -2.738, "static_dielectric_constant": 10.623, "refractive_index": 1.84, "tauc_gap_ev": 5.322, "bulk_modulus_gpa": 45.087, "shear_modulus_gpa": 28.069, "electronic_dielectric_constant": 3.295, "hse06_gap_between_levels_at_gamma_ev": 5.328, "failures": [], "structure_from_the_learned_potential": {"cubic_cell_side_angstrom": 11.368, "positions_angstrom": {"Ge": [[6.579, 2.627, 6.518], [3.888, 1.27, 6.779], [3.837, 10.529, 2.829], [8.794, 9.372, 7.652], [0.741, 10.117, 2.294], [3.945, 10.896, 10.574], [10.163, 9.94, 9.912], [0.524, 2.714, 8.301], [8.216, 4.105, 0.425], [6.149, 6.564, 1.022], [0.185, 0.316, 6.253]], "Hf": [[5.814, 8.597, 3.721], [9.468, 4.963, 3.614], [10.244, 1.298, 0.777], [4.53, 4.067, 0.574], [4.913, 5.3, 8.232], [1.277, 3.189, 5.019], [7.106, 9.477, 11.025], [2.713, 7.242, 1.783], [0.459, 7.05, 10.932]], "O": [[5.263, 2.211, 0.472], [4.727, 3.857, 2.566], [5.711, 10.396, 2.67], [1.232, 7.458, 9.028], [4.447, 6.151, 1.052], [3.494, 2.688, 7.74], [7.722, 9.026, 4.207], [9.428, 0.895, 2.503], [9.679, 7.006, 3.27], [0.539, 1.013, 7.833], [9.892, 11.203, 6.145], [3.715, 1.109, 9.854], [2.125, 10.618, 3.289], [6.978, 1.875, 2.624], [3.417, 8.579, 7.547], [4.286, 6.696, 9.443], [8.682, 7.806, 6.929], [10.643, 9.745, 3.242], [6.561, 4.834, 0.605], [6.372, 6.584, 7.712], [5.015, 7.01, 4.746], [1.1, 10.229, 5.982], [2.467, 7.293, 11.154], [9.001, 4.941, 1.717], [0.784, 3.688, 6.889], [9.362, 5.234, 7.871], [6.598, 4.178, 7.328], [9.933, 0.147, 10.49], [5.737, 2.905, 4.991], [2.341, 7.778, 5.309], [0.302, 1.503, 5.007], [10.893, 5.571, 10.066], [10.46, 9.71, 8.181], [7.683, 10.526, 6.956], [4.339, 1.032, 3.082], [10.723, 8.683, 10.914], [3.186, 4.204, 5.021], [0.374, 0.003, 1.189], [2.606, 5.941, 3.287], [3.029, 1.702, 5.316], [2.171, 2.933, 3.113], [1.189, 8.552, 1.672], [2.584, 3.972, 0.703], [3.614, 5.75, 6.917], [4.24, 9.852, 4.734], [7.901, 0.572, 4.594], [6.669, 7.241, 2.515], [3.974, 8.647, 2.467], [2.699, 9.795, 10.068], [4.275, 3.843, 9.806], [8.375, 9.392, 9.454], [8.158, 1.881, 6.761], [5.619, 1.25, 7.047], [8.213, 5.544, 5.168], [0.812, 5.918, 1.294], [5.388, 10.021, 10.153], [8.862, 3.078, 3.969], [4.002, 11.16, 0.96], [8.422, 9.077, 1.26], [3.358, 11.068, 7.17], [1.715, 2.871, 9.592], [10.398, 3.142, 9.102], [11.327, 2.995, 1.114], [8.589, 2.449, 0.359], [8.441, 4.692, 10.163], [7.033, 11.31, 0.476], [6.589, 7.577, 11.095], [0.079, 4.387, 3.773]], "Si": [[8.387, 0.393, 6.112], [3.296, 2.582, 9.35], [8.366, 1.644, 3.443], [9.824, 4.647, 9.326]], "Ta": [[5.855, 0.834, 1.566], [1.164, 4.117, 1.909], [2.943, 8.026, 9.329], [4.144, 2.796, 3.93], [2.861, 9.542, 6.042], [7.967, 6.031, 6.926], [9.09, 8.717, 2.957], [3.381, 6.227, 5.057]]}}, "structure_relaxed_by_dft": {"cubic_cell_side_angstrom": 11.283, "positions_angstrom": {"Ge": [[6.51, 2.614, 6.515], [3.826, 1.252, 6.72], [3.887, 10.444, 2.867], [8.793, 9.366, 7.578], [0.786, 10.145, 2.568], [3.822, 10.791, 10.52], [10.17, 9.844, 9.884], [0.491, 2.586, 8.252], [8.19, 4.054, 0.412], [6.176, 6.518, 0.992], [0.104, 0.188, 6.231]], "Hf": [[5.817, 8.522, 3.705], [9.386, 4.966, 3.591], [10.268, 1.316, 0.874], [4.487, 4.097, 0.568], [4.834, 5.299, 8.135], [1.219, 3.073, 4.975], [7.057, 9.403, 10.938], [2.651, 7.252, 1.737], [0.474, 6.882, 10.658]], "O": [[5.137, 2.219, 0.475], [4.679, 3.894, 2.565], [5.764, 10.306, 2.572], [1.303, 7.316, 8.823], [4.449, 6.183, 1.026], [3.482, 2.698, 7.669], [7.708, 8.964, 4.233], [9.341, 0.861, 2.536], [9.668, 6.988, 3.231], [0.508, 0.887, 7.792], [9.697, 10.992, 6.163], [3.787, 1.088, 9.736], [2.225, 10.478, 3.612], [6.916, 1.9, 2.568], [3.362, 8.53, 7.363], [4.288, 6.702, 9.373], [8.677, 7.759, 6.929], [10.546, 9.743, 3.396], [6.53, 4.768, 0.615], [6.255, 6.603, 7.543], [4.995, 6.855, 4.599], [0.959, 9.995, 5.939], [2.422, 7.399, 11.041], [8.956, 4.943, 1.686], [0.774, 3.572, 6.847], [9.243, 5.086, 7.706], [6.509, 4.161, 7.33], [10.134, 0.13, 10.522], [5.689, 2.928, 4.983], [2.324, 7.731, 5.088], [0.215, 1.389, 4.982], [10.86, 5.371, 9.822], [10.469, 9.616, 8.154], [7.509, 10.414, 6.963], [4.347, 1.006, 3.098], [10.674, 8.502, 10.828], [3.117, 4.155, 4.997], [0.545, 0.179, 1.5], [2.516, 5.805, 3.151], [2.96, 1.69, 5.253], [2.154, 2.9, 3.075], [1.247, 8.624, 1.885], [2.544, 4.031, 0.673], [3.536, 5.78, 6.821], [4.371, 9.785, 4.718], [7.745, 0.598, 4.59], [6.73, 7.229, 2.463], [3.99, 8.593, 2.456], [2.535, 9.821, 9.864], [4.22, 3.855, 9.73], [8.364, 9.44, 9.412], [8.084, 1.852, 6.776], [5.557, 1.196, 6.974], [8.072, 5.584, 5.061], [0.781, 5.97, 1.21], [5.186, 9.728, 10.192], [8.783, 3.079, 3.968], [3.883, 11.089, 0.996], [8.404, 9.139, 1.243], [3.196, 10.99, 7.042], [1.692, 2.752, 9.539], [10.234, 2.963, 8.99], [11.241, 3.069, 1.173], [8.589, 2.403, 0.38], [8.366, 4.626, 10.05], [6.936, 0.016, 0.309], [6.721, 7.453, 10.957], [0.071, 4.379, 3.79]], "Si": [[8.204, 0.359, 6.108], [3.287, 2.558, 9.283], [8.272, 1.649, 3.439], [9.707, 4.494, 9.153]], "Ta": [[5.812, 0.836, 1.51], [1.184, 4.207, 1.949], [2.954, 8.036, 9.178], [4.111, 2.787, 3.899], [2.794, 9.489, 5.845], [7.874, 6.026, 6.835], [9.045, 8.693, 2.948], [3.334, 6.143, 4.937]]}}, "run_times": ["melt and quench on the learned potential PET-MAD-S 1.6 (with VASP's single points, to correct its pressure), 6 runs (97 to 101 atoms): 7,468 to 16,866 s each on 4 vCPUs (AMD EPYC).", "r²SCAN+rVV10 relaxation in VASP, 6 runs (97 to 101 atoms): 704 to 4,331 s each on 16 vCPUs (AMD EPYC, Intel Xeon).", "r²SCAN response to a field in VASP, 4 runs (97 to 100 atoms): 1,411 to 2,512 s each on 16 vCPUs (AMD EPYC, Intel Xeon).", "r²SCAN+rVV10 force constants in VASP, 4 runs (97 to 100 atoms): 1,061 to 1,282 s each on 16 vCPUs (AMD EPYC, Intel Xeon).", "r²SCAN+rVV10 elastic constants in VASP, 6 runs (97 to 101 atoms): 1,578 to 3,255 s each on 16 vCPUs (AMD EPYC, Intel Xeon).", "HSE06 levels in VASP, 4 runs (97 to 100 atoms): 176 to 364 s each on 16 vCPUs (AMD EPYC, Intel Xeon).", "r²SCAN optical spectrum in VASP, 4 runs (97 to 100 atoms): 771 to 1,019 s each on 16 vCPUs (AMD EPYC)."]}